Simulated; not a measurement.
{"reaction": "Si(NMe2)3(NEtMe) → Si(NMe2)3 + NEtMe", "what": "Loss of NEtMe from tris(dimethylamino)(ethylmethylamino)silane as a radical, in the gas", "ligands": {"NMe2": "dimethylamido", "NEtMe": "ethylmethylamido"}, "about": "Each species is calculated as one uncharged molecule in vacuum, in its lowest form found, whatever its form in a real solid, liquid or vapour. Molecules are chosen to fill series, and some have never been made.", "series": ["Loss of NEtMe from M(NMe2)3(NEtMe) as a radical, in the gas", "Loss of X from Si(NMe2)3X as a radical, in the gas", "Loss of NEtMe from Si(NEtMe)Z3 as a radical, in the gas"], "method": {"program": "The DFT code, in Gaussian basis sets, with all electrons and scalar relativity (X2C).", "structures": "Shapes, conformers and spins were searched with the learned potential OrbMol-v2. The lowest few of each spin were then relaxed in PBE0-D3(BJ), which also gave the harmonic vibrations. That used x2c-TZVPPall on C and H, and the energies' basis on other atoms.", "energies": "Single points on those structures, each with a search for lower electronic states, in x2c-TZVPPall (quadruple zeta from K on) with added diffuse functions, and with no counterpoise correction. Open shells are unrestricted, and so is a singlet where that lowers it. Each species has the spin that is lowest in ωB97M-V, which is the main method. ωB97M(2) is a double hybrid.", "CCSD(T)": "On restricted Hartree–Fock orbitals, in x2c-TZVPPall, plus MP2's change on going to x2c-QZVPPall with added diffuse functions. Hf to Hg instead have cc-pwCVTZ-PP and cc-pwCVQZ-PP, with core potentials. The valence is correlated, with any shells just under it, and the rest is frozen. It isn't extrapolated to a complete basis.", "thermal_terms": "An ideal gas at 1 bar, of rigid rotors with PBE0-D3(BJ)'s unscaled harmonic vibrations. The entropy of modes under about 100 cm⁻¹ is damped by Grimme's formula. Only one conformer counts, so entropies and free energies of floppy molecules are rough. All the methods share these terms, and the spin–orbit shift.", "charges_and_bond_orders": "Intrinsic charges and spin populations come from the DFT code's own form of intrinsic atomic orbitals, and bond orders are Wiberg–Mayer indices in similar orbitals.", "spin_orbit_coupling": "Only degenerate radicals' first-order lowering is counted, from their PBE0 orbitals, or for a free atom from the DFT code's built-in PBE atom."}, "check_against_measurements": "This reaction counts as unchecked, as the check had too few cases like it. On 36 measured main-group bond enthalpies (nearly all to H, halogens or alkyls, and none of them to Ga or In), ωB97M-V is off by a mean of 10 kJ/mol (3.1%), and passes the marks that were set beforehand.", "check_of_the_search": "Of 139 random reactions that were searched again, with 2.5 times the effort and other random starts, 0 of 263 species and 2 of 32 saddles came out over 4 kJ/mol lower. The largest fall in a barrier was 41 kJ/mol (13%). The reaction enthalpies moved by a mean of 0.1 kJ/mol (0.04%). That leaves out 1 whose repeat hadn't ended.", "products_less_reactants": {"enthalpy_at_298_K_kJ_per_mol": {"ωB97M-V": 422.9, "PBE0-D3(BJ)": 390.1, "r²SCAN-D4": 372.3, "ωB97M(2)": 420.5, "CCSD(T)": 418.1}, "agreement": "The 5 values agree on its sign. They span 51 kJ/mol, or 12% of ωB97M-V's.", "its_parts_kJ_per_mol": {"ωB97M-V electronic energy": 438.1, "spin–orbit shift": 0.0, "PBE0-D3(BJ) zero-point energy": -19.6, "heating to 298 K": 4.4}, "PBE0-D3(BJ)_entropy_at_298_K_J_per_mol_K": 228, "ωB97M-V_Gibbs_energy_at_1_bar_kJ_per_mol": {"298 K": 355, "500 K": 309, "700 K": 264}, "D3(BJ)_dispersion's_part_of_PBE0's_value_kJ_per_mol": 31.7}, "the_broken_bond_in_PBE0-D3(BJ)": {"ligand": "NEtMe", "distances_Å": {"Si–N": 1.72}, "bond_order": 0.81, "relaxed_force_constant_N_per_m": 414, "ligand's_intrinsic_charge_e": -0.37, "ligand's_Bader_charge_e": -0.79, "electronic_energy_to_part_the_unrelaxed_fragments_kJ_per_mol": 421, "their_relaxation_afterwards_kJ_per_mol": {"the rest": -7, "the ligand": -9}}, "ceilings_on_the_rate": {"method": "A rough ceiling, as no path was searched: the equilibrium constant, times the rate at which the two products would rejoin if every collision of hard spheres 5 Å across did so, and at most kT/h. A barrier to rejoining, a change of spin or the need to line up makes the real rate lower, perhaps by powers of ten. It's the forward rate alone, in the high-pressure limit, so a small molecule at a reactor's pressure can be far slower, and a surface far faster. The rates aren't checked against measurements, and an error of 10 kJ/mol changes one 8-fold at 300 °C. The methods share their entropies, whose error can be tenfold too, and isn't in the spread.", "200 °C": {"log10_of_the_rate_per_s": {"ωB97M-V": -25.0, "PBE0-D3(BJ)": -21.4, "r²SCAN-D4": -19.4, "ωB97M(2)": -24.8, "CCSD(T)": -24.5}, "spread_across_methods_in_powers_of_ten": 5.6, "in_ωB97M-V": {"set_by": "the products' parting", "ΔH_kJ_per_mol": 422, "log10_of_the_prefactor_of_exp(−ΔH/RT)_per_s": 21.6}}, "300 °C": {"log10_of_the_rate_per_s": {"ωB97M-V": -16.9, "PBE0-D3(BJ)": -14.0, "r²SCAN-D4": -12.3, "ωB97M(2)": -16.7, "CCSD(T)": -16.5}, "spread_across_methods_in_powers_of_ten": 4.6, "in_ωB97M-V": {"set_by": "the products' parting", "ΔH_kJ_per_mol": 421, "log10_of_the_prefactor_of_exp(−ΔH/RT)_per_s": 21.4}}, "400 °C": {"log10_of_the_rate_per_s": {"ωB97M-V": -11.3, "PBE0-D3(BJ)": -8.8, "r²SCAN-D4": -7.4, "ωB97M(2)": -11.1, "CCSD(T)": -10.9}, "spread_across_methods_in_powers_of_ten": 3.9, "in_ωB97M-V": {"set_by": "the products' parting", "ΔH_kJ_per_mol": 420, "log10_of_the_prefactor_of_exp(−ΔH/RT)_per_s": 21.3}}}, "species": [{"species": "Si(NMe2)3(NEtMe)", "name": "tris(dimethylamino)(ethylmethylamino)silane", "formula": "C9H26N4Si", "spin": "singlet", "starts_relaxed": {"by the learned potential": 40, "by DFT, until clearly higher": 2}, "in_PBE0-D3(BJ)": {"bonds_to_the_centre": [{"ligand": "NMe2", "count": 3, "distances_Å": {"Si–N": 1.72}, "bond_order": 0.81, "relaxed_force_constant_N_per_m": 414, "ligand's_intrinsic_charge_e": -0.37}, {"ligand": "NEtMe", "count": 1, "distances_Å": {"Si–N": 1.72}, "bond_order": 0.81, "relaxed_force_constant_N_per_m": 414, "ligand's_intrinsic_charge_e": -0.37}], "angles_degrees": {"N–Si–N": [104, 105, 112]}, "centre's_charge_e": {"intrinsic": 1.48, "Bader": 3.15}, "dipole_moment_D": 0.08, "highest_filled_level_eV": -5.83, "orbital_gap_eV": 5.58, "zero_point_energy_kJ_per_mol": 947.3, "entropy_at_298_K_J_per_mol_K": 595, "strongest_harmonic_infrared_bands_[cm⁻¹,km/mol]": [[1023, 382], [1331, 205], [2972, 578], [3002, 177], [3007, 209]], "atoms_Å": "Si 0.000 0.000 0.000; C 1.294 -2.296 0.857; N 0.336 -1.687 -0.027; C -0.489 -2.647 -0.713; H 1.930 -3.007 0.315; H 1.943 -1.539 1.297; H 0.814 -2.850 1.678; H -1.206 -2.139 -1.359; H -1.054 -3.284 -0.016; H 0.118 -3.315 -1.339; C -1.343 1.452 -1.942; N -0.444 0.376 -1.620; C 0.235 -0.154 -2.773; H -0.818 2.325 -2.358; H -1.886 1.778 -1.055; H -2.085 1.134 -2.686; H 0.920 -0.949 -2.479; H 0.814 0.616 -3.303; H -0.480 -0.571 -3.496; C 2.362 1.395 -0.391; N 1.356 0.921 0.521; C 1.731 1.070 1.903; H 2.007 1.333 -1.419; H 3.297 0.818 -0.320; H 2.612 2.444 -0.188; H 2.663 0.535 2.140; H 0.947 0.683 2.554; H 1.894 2.126 2.158; C -3.534 -0.507 0.659; C -2.260 -0.586 1.488; N -1.247 0.380 1.123; C -1.507 1.719 1.589; H -4.263 -1.248 0.995; H -3.317 -0.693 -0.395; H -4.003 0.476 0.736; H -1.832 -1.587 1.396; H -2.506 -0.453 2.550; H -1.589 1.745 2.684; H -2.437 2.142 1.186; H -0.693 2.382 1.297"}}, {"species": "Si(NMe2)3", "name": "tris(dimethylamido)silicon", "formula": "C6H18N3Si", "spin": "doublet", "⟨S²⟩_in_ωB97M-V": 0.752, "starts_relaxed": {"by the learned potential": 32, "by DFT, until clearly higher": 1}, "in_PBE0-D3(BJ)": {"bonds_to_the_centre": [{"ligand": "NMe2", "count": 3, "distances_Å": {"Si–N": 1.728}, "bond_order": 0.89, "relaxed_force_constant_N_per_m": 370, "ligand's_intrinsic_charge_e": -0.33}], "angles_degrees": {"N–Si–N": [108, 110]}, "centre's_charge_e": {"intrinsic": 1.02, "Bader": 2.32}, "centre's_intrinsic_spin_population": 0.68, "dipole_moment_D": 0.96, "highest_filled_level_eV": -4.45, "orbital_gap_eV": 3.3, "zero_point_energy_kJ_per_mol": 650.1, "entropy_at_298_K_J_per_mol_K": 510, "strongest_harmonic_infrared_bands_[cm⁻¹,km/mol]": [[1016, 439], [1243, 182], [1325, 171], [2982, 630], [3016, 274]], "atoms_Å": "Si 0.000 0.000 0.000; C -2.294 -1.256 -1.024; N -1.234 -1.208 -0.052; C -1.082 -2.426 0.703; H -3.261 -1.434 -0.537; H -2.355 -0.309 -1.560; H -2.146 -2.060 -1.758; H -0.238 -2.343 1.391; H -0.901 -3.293 0.054; H -1.980 -2.638 1.297; C 0.064 0.941 -2.590; N -0.280 1.191 -1.214; C -0.769 2.521 -0.964; H -0.813 1.019 -3.247; H 0.477 -0.064 -2.700; H 0.816 1.653 -2.955; H -0.973 2.652 0.098; H -1.700 2.715 -1.516; H -0.042 3.284 -1.272; C 1.098 1.516 2.009; N -0.021 0.727 1.562; C -1.047 0.552 2.556; H 1.855 1.578 1.225; H 1.572 1.080 2.899; H 0.791 2.539 2.265; H -0.662 0.051 3.454; H -1.862 -0.047 2.151; H -1.459 1.520 2.874"}}, {"species": "NEtMe", "name": "ethylmethylaminyl radical", "formula": "C3H8N", "smiles": "CC[N]C", "spin": "doublet", "⟨S²⟩_in_ωB97M-V": 0.754}], "run_times": ["search over shapes, conformers and spins, with the learned potential OrbMol-v2, 3 runs (12 to 40 atoms): 22 to 256 s each on 4 vCPUs (AMD EPYC, Intel Xeon).", "PBE0-D3(BJ) relaxations and vibrations, in the DFT code, 2 runs (28 to 40 atoms): 95 to 387 s each on 16 vCPUs (AMD EPYC).", "single points in four functionals, with PBE0's charges and bond orders, in the DFT code, 2 runs (28 to 40 atoms): 55 to 290 s each on 16 vCPUs (AMD EPYC).", "PBE0-D3(BJ) relaxations and vibrations, in the DFT code (12 atoms): 32 s on 4 vCPUs (AMD EPYC).", "single points in four functionals, with PBE0's charges and bond orders, in the DFT code (12 atoms): 47 s on 4 vCPUs (AMD EPYC).", "CCSD(T) in a triple-zeta basis, and MP2 in a quadruple-zeta one, in the DFT code, 2 runs (28 to 40 atoms): 60 to 89 s each on one H200.", "CCSD(T) in a triple-zeta basis, and MP2 in a quadruple-zeta one, in the DFT code (12 atoms): 94 s on 8 vCPUs (AMD EPYC).", "PBE0-D3(BJ) single points of the two unrelaxed fragments, in the DFT code (28 atoms): 12 s on 16 vCPUs (AMD EPYC)."]}